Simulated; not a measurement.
{"material": "A monolayer of HfOBr₂, of NbOI₂'s type", "method": "Plane-wave PAW DFT in VASP, with static nuclei and a dipole correction, for a free-standing layer. It's relaxed in r²SCAN+rVV10 at 700 eV and 8×6 k-points, and everything is relaxed again in each of r²SCAN, PBEsol and LDA. The polar form's lattice is relaxed. HSE06 gives single points on the r²SCAN+rVV10 structures, at 450 eV and 6×4 k-points. Levels are generalised Kohn–Sham ones, on the mesh and the lines of symmetry, or for HSE06 on its mesh and at the main method's edges and valleys. Spin–orbit coupling is left out unless it's named, and starts with spin were tried in r²SCAN+rVV10. The layer's type of structure is assumed, and it may never have been made in that form. The polar form is tested by shaking it and relaxing it again without symmetry, in one cell. A reversal is the same in every cell, on the polar form's lattice. Its path is a climbing-image elastic band without symmetry, by way of the lowest of several forms that lie midway between the polarities. Any other of those that lies under that band's top gets a band too, and the lowest top, to within 1%, is the barrier. It's tested for a lower way beside it, by its curvatures or, if it's a midway form, by a shake. HSE06's barrier is only the highest of its energies at the summits and wells of r²SCAN+rVV10's path, and not its own saddle's. Real layers switch by nuclei and moving walls, so the barrier gives no coercive field or Curie temperature. The FFT grids are set by hand, so that compared runs share them, and VASP warns wherever one is under its accurate size.", "definitions": "The layer has metal–oxygen chains along x, which halogens bridge along y, in a rectangular cell of 8 atoms. Its polar shift is the metals' along x, from midway between their oxygens. The pairing is the difference between the long and short metal–metal distances along y. The polarisation is the dipole per area, from Berry phases on the straight way from no shift, and the effective charge is a metal's share of that dipole over the shift.", "known_errors": ["Against measurements, r²SCAN+rVV10's mean absolute error, as a share of their mean, is 0.4% for lattice constants (16 values; 8% in changes between like cases, with 15 of 16 the right way; mark met); 21% for polar displacements in the types of NbOI₂ and CuInP₂S₆ (8 values, mostly too low; 33% in changes between like cases, with 5 of 5 the right way; mark missed); 5% for the metals' pairing in NbOI₂'s type (3 values, mostly too high; 16% in changes between like cases, with 3 of 3 the right way; mark met); and it's right on whether one cell is polar, antipolar or centred for 17 of 17 compounds (mark met). The marks are our own, and were set beforehand. Nearly all those measurements are of bulk crystals, and some at room temperature. They don't include the lattices of SnS, SnSe, GeS or GeSe, on which the methods differ far more.", "Polarisations and barriers weren't checked against measurements. In an early sample of these monolayers, r²SCAN+rVV10's barriers differ from the RPA's by 4.6% (4 cases, mostly above, and 8% at worst). A barrier depends steeply on the lattice. Repeats with other shakes and four times the search found no lower form, and moved the relaxed barriers by up to 0.2 meV a cell in SnS, GeSe and In₂Se₃, and 2.5 meV (0.9%) in CuInP₂S₆.", "In an early sample, Quantum ESPRESSO differs from VASP by 0.1% (2 cases, mostly below, and 0.8% at worst) in the polarisation, and 3.0% (2 cases, and 47% at worst) in the barrier. Each such percentage is the sum of the differences' sizes over the sum of the values'. A later case can differ by more than the sample's worst.", "Band edges and gaps weren't checked against measurements. These methods' gaps, HSE06's included, are usually under a free layer's quasiparticle gap."], "verdict": {"r²SCAN+rVV10": "It has no polar well along x. When shaken it falls by 13.4 meV a cell, to a form whose shift is 0.00 Å in size. So no barrier is given.", "r²SCAN": "It has no polar well along x. When shaken it falls by 12.3 meV a cell, to a form whose shift is 0.00 Å in size. So no barrier is given.", "PBEsol": "It has no polar well along x. When shaken it falls by 24.5 meV a cell, to a form whose shift is 0.00 Å in size. So no barrier is given.", "LDA": "It has no polar well along x. When shaken it falls by 35.2 meV a cell, to a form whose shift is 0.00 Å in size. So no barrier is given.", "methods_agree_on_whether_it_has_a_stable_polar_form": "yes", "lower_forms": "Another form, listed below or met on the path of reversal, lies under it by at least 13 meV a cell in r²SCAN+rVV10."}, "form_relaxed_from_a_polar_start": {"r²SCAN+rVV10": {"lattice_A": [3.931, 7.673], "thickness_A": 3.78, "polar_shift_A": 0.0, "pairing_A": 0.0}, "r²SCAN": {"lattice_A": [3.937, 7.723], "thickness_A": 3.77, "polar_shift_A": 0.0, "pairing_A": 0.0}, "PBEsol": {"lattice_A": [3.938, 7.642], "thickness_A": 3.76, "polar_shift_A": 0.0, "pairing_A": 0.0}, "LDA": {"lattice_A": [3.917, 7.548], "thickness_A": 3.74, "polar_shift_A": 0.0, "pairing_A": 0.0}, "r²SCAN+rVV10_bonds_A": ["Hf: 2 O at 1.97, 4 Br at 2.69"], "gap_eV": {"r²SCAN+rVV10": 2.688, "r²SCAN": 2.726, "PBEsol": 2.13, "PBEsol with spin–orbit coupling": 2.074, "LDA": 1.986, "HSE06": 3.61}, "valence_and_conduction_edges_against_the_vacuum_above_eV": {"r²SCAN+rVV10": [-7.055, -4.367], "r²SCAN": [-7.075, -4.348], "PBEsol": [-6.628, -4.499], "PBEsol with spin–orbit coupling": [-6.581, -4.507], "LDA": [-6.754, -4.768], "HSE06": [-7.692, -4.082]}, "their_places": {"r²SCAN+rVV10": ["Γ", "Γ"], "PBEsol with spin–orbit coupling": ["Γ", "Γ"], "HSE06": ["Γ", "Γ"]}}, "other_forms'_energies_on_that_lattice_meV_per_cell": {"with no polar shift": {"r²SCAN+rVV10": 0.0, "r²SCAN": 0.0, "PBEsol": 0.0, "LDA": 0.0}, "with the cell's two metals shifted opposite ways": {"r²SCAN+rVV10": "relaxes to no shift", "r²SCAN": "relaxes to no shift", "PBEsol": "relaxes to no shift", "LDA": "relaxes to no shift"}}, "other_forms'_energies_on_their_own_lattices_meV_per_cell": {"with no polar shift": {"r²SCAN+rVV10": 0.0, "r²SCAN": 0.0, "PBEsol": 0.0, "LDA": 0.0}, "with the cell's two metals shifted opposite ways": {"r²SCAN+rVV10": "relaxes to no shift", "r²SCAN": "relaxes to no shift", "PBEsol": "relaxes to no shift", "LDA": "relaxes to no shift"}}, "other_forms_in_larger_cells": {"search": "The learned potential PET-MAD relaxed 96 shaken starts in cells of 1×1, 2×1 and 1×2, on the polar form's lattice. r²SCAN+rVV10 then roughly relaxed its lowest other forms, which can lead back to one that is listed above.", "r²SCAN+rVV10": [{"cell": "2×1", "energy_over_the_polar_form_meV_per_cell": -7.0, "space_group_within_0.1_A": "Pmm2", "size_of_its_step_V": 0.0, "thickness_A": 3.79}, {"cell": "1×1", "energy_over_the_polar_form_meV_per_cell": -13.0, "space_group_within_0.1_A": "Pmma", "size_of_its_step_V": 0.0, "thickness_A": 3.78}]}, "r²SCAN+rVV10_structure_relaxed_from_a_polar_start": {"cell_A": [[3.9315, 0.0, 0.0], [0.0, 7.6735, 0.0], [0.0, 0.0, 18.0]], "fractional_positions": {"Hf": "0.0125 0.7500 0.5000; 0.0125 0.2500 0.5000", "O": "0.5124 0.7500 0.5000; 0.5124 0.2500 0.5000", "Br": "0.0126 0.0000 0.6049; 0.0126 0.0000 0.3951; 0.0125 0.5000 0.6049; 0.0125 0.5000 0.3951"}}, "run_times": ["r²SCAN+rVV10 relaxation in VASP, 6 runs (8 atoms): 238 to 2,523 s each on 16 vCPUs (AMD EPYC, Intel Xeon).", "r²SCAN+rVV10 single point and bands in VASP (8 atoms): 526 s on 32 vCPUs (AMD EPYC).", "r²SCAN+rVV10 relaxation in VASP, 5 runs (8 to 16 atoms): 1,053 to 1,929 s each on 32 vCPUs (AMD EPYC, Intel Xeon).", "r²SCAN relaxation in VASP, 4 runs (8 atoms): 298 to 1,823 s each on 16 vCPUs (AMD EPYC).", "r²SCAN single point and bands in VASP (8 atoms): 403 s on 32 vCPUs (AMD EPYC).", "r²SCAN relaxation in VASP, 4 runs (8 atoms): 248 to 1,827 s each on 32 vCPUs (AMD EPYC).", "PBEsol relaxation in VASP, 6 runs (8 atoms): 113 to 1,319 s each on 16 vCPUs (AMD EPYC, Intel Xeon).", "PBEsol single point and bands in VASP (8 atoms): 176 s on 32 vCPUs (AMD EPYC).", "PBEsol single point and bands with spin–orbit coupling in VASP (8 atoms): 958 s on 32 vCPUs (AMD EPYC).", "LDA relaxation in VASP, 6 runs (8 atoms): 94 to 1,533 s each on 16 vCPUs (AMD EPYC, Intel Xeon).", "LDA single point and bands in VASP (8 atoms): 182 s on 32 vCPUs (AMD EPYC).", "HSE06 single point in VASP (8 atoms): 1,678 s on 32 vCPUs (AMD EPYC).", "r²SCAN+rVV10 single points with spin in VASP (8 atoms): 1,117 s on 16 vCPUs (AMD EPYC).", "a search for other forms with the learned potential PET-MAD (16 atoms): 148 s on 16 vCPUs (AMD EPYC).", "r²SCAN+rVV10 single points in VASP (16 atoms): 1,150 s on 32 vCPUs (Intel Xeon).", "r²SCAN+rVV10 single points in VASP (8 atoms): 1,164 s on 16 vCPUs (AMD EPYC)."]}